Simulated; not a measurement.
{"formula": "MoO2Te", "space_group": "P-1", "property": "band gap", "method": {"name": "HSE06, without phonons or spin–orbit coupling", "program": "dft", "known_error": "In our tests HSE06 left no gap in two magnets that are measured to have one of about 1 eV or more."}, "notes": ["The calculation keeps the crystal's symmetry, so it could miss a gap that needs orbitals or charges to order, or atoms to pair.", "Spin–orbit coupling, which is left out, can open a gap in a partly filled 4d or 5d shell.", "An atomic sphere holds only a third to three quarters of a 4d or 5d ion's spin.", "The remaining notes are on the crystal's structure and ground state.", "A non-collinear magnetic order, of which none was calculated, may be lower.", "r²SCAN+U can choose the wrong magnetic order, or give one to a crystal that really has none."], "caution": "The crystal's structure or ground state is in some doubt; see the notes after the results.", "values": {"band_gap_eV": 0.0, "sizes_of_the_largest_moments_within_atomic_spheres_μB": {"Mo": 1.74}}, "structure": {"cell": {"a": 3.265, "b": 3.28, "c": 6.539, "alpha": 85.67, "beta": 79.14, "gamma": 63.39}, "sites": [["Mo", "1a", 0, 0, 0], ["O", "2i", 0.2809, 0.3459, 0.1554], ["Te", "1g", 0, 0.5, 0.5]], "relaxed_in": "r²SCAN+U (U = 2.7 eV on Mo)", "starting_structure": "a calculated one from the Alexandria database"}, "ground_state": {"method": "r²SCAN+U", "program": "dft", "energy_above_hull_meV_per_atom": 328, "band_gap_eV": 0.0, "band_gap_with_spin_orbit_eV": 0.0, "magnetic_order": "antiferromagnetic", "kind_of_order_is_decided_in_this_method": false}, "notes_on_the_results": {"notes": ["The remaining notes are on the crystal's structure and ground state.", "The crystal's relaxation began in space group R-3m with 4 atoms in the primitive cell, and didn't keep that symmetry.", "Started from a learned potential's guess instead, DFT relaxes the crystal into another form, with space group P-1 and 20.55 Å³ per atom, which is 83 meV per atom lower, and which the energy above the hull doesn't count.", "Against the structure on which the magnetic orders were first compared, the lowest one's relaxation strains the crystal by up to 6.0% and shifts atoms by up to 0.05 Å.", "The crystal comes out as a metal with its U, which suits insulators: a U favours moments, and an order of charges or orbitals that would open a gap can be missed.", "A U works against bonds between atoms of Mo or W, and favours moments in their place: in our tests with r²SCAN, it removed the pairs of MoO₂'s measured structure, and took the real La₂Mo₂O₇ from 9 to 67 meV per atom above the hull. Here such atoms have moments and lie near enough to bond, so those moments, the structure and any gap may be false, and the crystal may seem more stable than it is."]}, "run_times": {"this_property": ["HSE06 single point with band energies, 2 runs (8 atoms, 128 k-points, bands at 5 k-points, spin-polarised): 4.6 to 5.0 min each on 16 vCPUs.", "PBEsol+U single point, 2 runs (8 atoms, 24 k-points, spin-polarised): 6 s each on 4 vCPUs (AMD EPYC).", "PBEsol+U search for the lowest filling of the orbitals (8 atoms, 24 k-points, spin-polarised, light settings): 3 s on 4 vCPUs (AMD EPYC).", "Together these used 2.6 vCPU-hours."]}}